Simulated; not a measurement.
{"property": "adsorption energy", "adsorbate": "CF", "adsorbate_name": "carbon monofluoride", "adsorbate_formula": "CF", "surface": "bare monoclinic HfO₂(-111)", "series": ["Adsorption of CFx on bare monoclinic HfO₂(-111), changing the number of F", "Adsorption of CF on bare oxides, changing the oxide", "Adsorption of CF on monoclinic HfO₂(-111), changing how the surface is ended"], "definition": "The energy of the slab with one adsorbate, less those of the relaxed clean slab and the free adsorbate, so that a negative one means binding. It has no zero-point, thermal or spin–orbit term.", "method": "Plane-wave PAW DFT, with a dipole correction and Gaussian smearing of 0.01 eV, extrapolated to none. r²SCAN+rVV10 relaxed the slabs at a cutoff of 570 eV with the Γ point. rev-vdW-DF2, RPBE-D3, HSE06-D3 and ωB97M-V are self-consistent single points on those structures, at 510 eV (570 for ωB97M-V). D3 is the dftd3 library's, with zero damping for RPBE and Becke–Johnson damping for HSE06. The free adsorbate is in a box, at Γ. The DFT code's cutoffs are the middle of a smooth edge, and its single points have its search for lower electronic states. Its runs with the adsorbate are spin-polarised, with the total moment held.", "slab": "The slab was cut from the bulk crystal, with 3 trilayers, of which the lowest is held. Its back is bare and relaxed. Its cell has 72 O and 36 Hf, and one adsorbate on one side, which is 0.76 per nm².", "search": "The learned potential PET-MAD with D3 proposed poses from 80 starts and 24 further moves, and a second search proposed other sites for a product. DFT took a few steps in 13 trials, and went on to relax 3. The search was for the whole molecule, and didn't look for its reactions, whose products may lie much lower. Starts were put in contact, so a barrier may lie between the gas and a structure here.", "known_errors": "Against 25 measured energies of small molecules on bare MgO, TiO₂ and ZnO, r²SCAN+rVV10 passed our check. It missed them by 0.12 eV on average (20% of their mean), always binding too strongly, and changes between like cases by 0.08 eV (23%). The other methods' errors in the energies were 9% in rev-vdW-DF2, 17% in RPBE-D3, 24% in HSE06-D3 and 19% in ωB97M-V. None of those adsorbates had F, so this case counts as unchecked. In 76 adsorptions of molecules on silicon and, less often, its oxide and nitride, mostly weak ones, the mean differences from our values corrected to CCSD(T) were 8% (0.05 eV) for r²SCAN+rVV10, 10% for rev-vdW-DF2, 12% for ωB97M-V, 15% for RPBE-D3 and 17% for HSE06-D3. In 70 random cases, two searches that were at least as thorough as this one differed by over 0.05 eV in five (by up to 1.2 eV, or about 50%), and in a sixth only one of them found a minimum with the molecule whole. So a lower structure is missed in a few per cent or more. In 25 cases, 1.3 to 2 times the area moved the energy by 0.02 eV on average (1%), and 0.19 at most. In 27 cases on nine crystalline faces, a slab half as thick again moved it by 0.01 eV on average (1%) and 0.08 at most, but on rutile TiO₂(110) the thickness moved it by up to 0.3 eV (12%).", "adsorption_energy_eV": {"r²SCAN+rVV10": -2.65, "rev-vdW-DF2": -2.48, "RPBE-D3": -2.25, "HSE06-D3": -2.67, "ωB97M-V": -2.28}, "agreement": "The 5 functionals agree on the sign. They span 0.42 eV, or 16% of r²SCAN+rVV10's value.", "lower_product_from_another_start": {"about": "So in r²SCAN+rVV10 the whole adsorbate is at best metastable. The barrier to this wasn't calculated and may be high, and other products may lie lower.", "binding": "It is split into C (bonded to the surface's Hf and O) and F (bonded to the surface's Hf). Within the adsorbate 1 C–F bond opened. Within the slab 1 Hf–O bond opened.", "energy_from_the_same_zero_eV": {"r²SCAN+rVV10": -3.98, "rev-vdW-DF2": -3.78, "RPBE-D3": -3.57, "HSE06-D3": -3.88, "ωB97M-V": -3.78}}, "in_r²SCAN+rVV10": {"geometry": {"about": "A bond here is a distance within 0.4 Å of the sum of two covalent radii, or 0.3 Å with H.", "binding": "Its C is bonded to 1 Hf and 1 O of the surface. Within the slab 1 Hf–O bond opened.", "bonds_to_the_surface": {"adsorbate C to surface Hf (which had bonds to 6 O)": {"ang": [2.25], "bond_index_ICOBI": [0.76]}, "adsorbate C to surface O (which had bonds to 3 Hf)": {"ang": [1.39], "bond_index_ICOBI": [1.06]}}, "height_of_its_lowest_C_over_the_outermost_O_ang": 0.39, "its_most_changed_bonds_free_and_adsorbed_ang": {"C–F": [[1.275, 1.349]]}, "largest_move_in_the_slab_but_for_H_ang": {"O": 0.85}, "shortest_distance_to_its_periodic_images_ang": 11.58}, "parts_of_the_energy_eV": {"straining_the_slab": 1.33, "straining_the_adsorbate": 0.1, "joining_the_two_in_those_shapes": -4.08}, "rVV10's_term_within_the_whole_eV": -0.14, "bader_charges_e": {"net_on_the_adsorbate's_atoms": -0.01, "at_its_closest_bonds_before_and_after": {"surface Hf (which had bonds to 6 O)": [2.69, 2.6], "adsorbate C": [0.68, 0.67], "surface O (which had bonds to 3 Hf)": [-1.39, -1.31]}}, "dipole_of_the_free_adsorbate_debye": 0.84, "shift_of_the_vacuum_level_on_adsorption_eV": 0.33, "moments_muB": {"free_adsorbate": 1.0, "clean_slab": 0.0, "slab_with_the_adsorbate": 1.0, "of_which_on_the_adsorbate_by_hirshfeld": 0.64, "largest_on_an_atom_of_the_slab": {"Hf": 0.12}}, "vibrations": {"about": "Harmonic and unscaled. The slab is fixed but for atoms bonded to the adsorbate (unless 6.5 or more times as heavy as their partner), so some modes are partly the slab's. The zero-point change is with all of it fixed. The adsorbed list has only modes with over 12% of their kinetic energy on the adsorbate. Modes against the surface are rough, and those under 100 cm⁻¹ aren't listed.", "free_per_cm": [1294], "adsorbed_per_cm": [1173, 1019, 666, 366, 314, 281, 211, 160], "change_of_zero_point_energy_on_adsorption_eV": 0.11}, "structure": {"about": "In Å, from the slab's nearest atom, with z along the outward normal.", "cell_ang": [[11.87, 0.0, 0.0], [-4.945, 11.033, 0.0], [0.0, 0.0, 26.0]], "adsorbate": ["C 0.50 -1.22 0.42", "F 0.87 -1.11 1.72"], "nearest_atoms_of_the_slab": ["O 0.00 0.00 0.00", "Hf 0.98 -2.86 -1.04", "O -1.01 -2.11 -1.80", "O 2.99 0.42 0.03", "Hf -1.65 -0.14 -1.37", "O 2.97 -2.14 -1.13", "Hf 1.54 1.41 -0.86", "O -0.29 -4.36 -0.41", "O -0.33 1.36 -2.11", "O 2.41 0.52 -2.44"]}}, "orbital_levels_from_the_vacuum_eV": {"about": "A thin slab's edges differ from a thick crystal's, and may be those of either face. An empty level within 1.2 eV of the vacuum is left out.", "r²SCAN+rVV10": {"clean_slab_over_the_whole_zone": {"highest_filled": -6.84, "lowest_empty": -2.36}, "free_adsorbate": {"highest_filled": -5.08, "lowest_empty": -3.77}, "clean_slab_on_the_mesh": {"highest_filled": -6.86, "lowest_empty": -2.3}, "with_the_adsorbate_on_the_mesh": {"highest_filled": -4.47, "lowest_empty": -2.76, "shares_of_those_on_the_adsorbate": [0.65, 0.27]}}, "HSE06": {"clean_slab_over_the_whole_zone": {"highest_filled": -7.52, "lowest_empty": -1.91}, "free_adsorbate": {"highest_filled": -5.89, "lowest_empty": -3.22}, "with_the_adsorbate_on_the_mesh": {"highest_filled": -4.97, "lowest_empty": -2.35, "shares_of_those_on_the_adsorbate": [0.66, 0.29]}}}, "runs_below": "They are those on the slab with its adsorbate, and any that ran out of memory. The references' had like inputs, and are left out with their warnings. The first steps were stopped after six on purpose, which the DFT code can call a failure.", "run_times": ["search for poses with the learned potential PET-MAD-S 1.6.0 and D3 (110 atoms): 1,095 s on 16 vCPUs (Intel Xeon).", "r²SCAN+rVV10 first steps from several poses in the DFT code, 4 runs (110 atoms): 586 to 1,968 s each on 8 vCPUs (AMD EPYC, Intel Xeon).", "r²SCAN+rVV10 relaxation, 3 runs (110 atoms): 171 to 738 s each on 8 vCPUs (Intel Xeon).", "relaxations with a learned potential, and not DFT (110 atoms): 26 s on one shared H100.", "r²SCAN+rVV10 forces at displaced structures, for vibrations, in the DFT code (110 atoms): 2,156 s on 8 vCPUs (Intel Xeon).", "r²SCAN+rVV10 single point, 2 runs (110 atoms): 428 to 1,075 s each on 8 vCPUs (Intel Xeon).", "rev-vdW-DF2 and RPBE single points, 2 runs (110 atoms): 698 to 781 s each on 8 vCPUs (Intel Xeon).", "run in the DFT code that needed more memory, 4 runs: 1,176 to 2,867 s each on 8 vCPUs (AMD EPYC, Intel Xeon).", "HSE06 single point, 2 runs (110 atoms): 942 to 1,278 s each on 16 vCPUs (AMD EPYC, Intel Xeon).", "ωB97M-V single point, 2 runs (110 atoms): 3,660 to 9,125 s each on 16 vCPUs (Intel Xeon)."]}